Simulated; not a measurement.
{"title": "A matched pair for the selective deposition of Ru: Ru(tmm)(CO)₃, with thiophene as the inhibitor, on TiN(100) and on SiO₂", "precursor": "Ru(tmm)(CO)₃ [tricarbonyl(trimethylenemethane)ruthenium]", "inhibitor": "thiophene", "co-reactant": "H₂ [hydrogen]", "series": ["Selective deposition: each precursor, after thiophene, on two surfaces. The first is bare TiN(100), and the second is amorphous SiO₂ with 4.1 OH per nm²", "Selective deposition: Ru(tmm)(CO)₃ [tricarbonyl(trimethylenemethane)ruthenium], after each inhibitor, on two surfaces. The first is bare TiN(100), and the second is amorphous SiO₂ with 4.1 OH per nm²"], "method": "Plane-wave PAW DFT, on periodic slabs. Learned potentials quenched any glass and proposed the poses and paths, and r²SCAN+rVV10 refined the lowest, so it gives the structures, bond lengths and charges. The other functionals' energies are single points on those structures, with hybrids only where the slab has a gap. A lower pose or path may exist, and only a few sorts of first reaction were searched. On a layer those were up to three sorts at what is left of the surface, and one attack on the inhibitor.", "known_errors": "Such calculations failed our test of whether they predict a measured selectivity. A kinetic rule, which we fixed beforehand, turned their energies into a call of growth on one surface, on the other, or with no selectivity. It was right for 22 of 50 published cases (44%), where always saying “no selectivity” is right for 25. Of the 25 selective cases it got 6 and had 3 backwards, and it called 9 of the other 25 selective. Where all the functionals agreed it was right for 19 of 38. On 24 further cases it got 11, as does that same guess. This tests the slabs, the energies and that rule together, and says nothing of any one energy's accuracy. The simpler comparisons of rates that are given here weren't tested themselves, and neither they nor the methods' agreement should be read as a forecast of whether or where a film grows. Each surface is one small, ideal patch, which is taken to stay as it is. A rate is that of the most reactive site that was found, however scarce, so a face with few such sites can seem as reactive as one with many. Steps, grain boundaries, dirt, later reactions, the precursor's decomposition in the gas and the growth of nuclei are left out, so a ratio of first steps' rates isn't a film's selectivity. This method's transition states missed our check against measurements: r²SCAN+rVV10 put 18 of 19, mostly of small molecules on silicon and metals, lower against the gas than experiments do, and was off by 0.38 eV on average (76% of their mean size, or 3.7 decades in a rate at 250 °C), and rev-vdW-DF2 by 0.30 eV (59%). A second check judged r²SCAN+rVV10's mean errors by pass marks that we fixed beforehand. Its measurements are mostly of small molecules, and its desorptions mostly of weakly bound ones, near 200 K. The 55 free-energy barriers to desorption from metals were 22% off, mostly too high, which passes, but is no better than guessing one value for all (rev-vdW-DF2 was 30% off, mostly too low, and misses). Without Au and Ag r²SCAN+rVV10's error is 32%, which would miss. The 31 on bare oxides and graphite were 18% off, which passes (rev-vdW-DF2 was 29% off, and misses). The 20 prefactors of desorption were 1.5 decades off, mostly too high, which only just passes, but is no better than guessing one value for all. The 16 free-energy barriers to a first reaction on metals were 26% off, mostly too low, which misses (rev-vdW-DF2 was 26% off, mostly too low, and misses). The 14 free-energy barriers to a layer's decomposition on metals were 51% off, mostly too high, which misses, and is no better than guessing one value for all (rev-vdW-DF2 was 50% off, and misses). The worst was four times too high, in a perfect layer that left its fragments no free site, and 3 more layers gave no value. The 10 chances that a precursor reacts at a collision were 4.2 decades off, too high in 8, which misses, and is no better than guessing one value for all (rev-vdW-DF2 was 4.0 decades off, too high in 8, and misses). About half of those references are our estimates from the dose that saturates a face, whereas the calculation is for its best site. The 12 chances that H₂ or CH₄ reacts at a collision with a metal were 1.6 decades off, too high in 12, which passes (rev-vdW-DF2 was 1.0 decades off, too high in 10, and passes). The 43 full layers' densities were 27% off, which misses. On metals the outcome was right for 42 of 43 molecules that react on heating, and 18 of 27 that leave whole, which misses. Another 5 of its slowest cases hadn't ended. No rate was checked for a precursor of Mo, Ru or Hf, on a native oxide, or for any precursor on a layer. The SiO₂ slab isn't in its lowest form. The values here count from the slab as it was prepared, unless they say otherwise.", "definitions": "Energies are electronic ones, in eV, with no zero-point term. A binding energy, a top and a reaction energy count from the surface and the molecule apart, and are negative where they lie lower. A reaction's top is its highest saddle, or what stands in for one, and its products may lie higher still. Its barrier is that top above the whole molecule's bound state, as it's given. No barrier was searched between that state and the gas or a path's start, so the desorption barrier is taken as the binding's size. A reaction's values are those of the site where its path was followed, and its product may lie lower at another. A table of the fastest reaction's rates takes each method's own fastest at each temperature. But on a layer each reaction's way in from the gas was followed too, and gives the top where it's the harder step. A layer's loss counts from the intact layer, with any co-reactant apart. It's that of one of the better-held molecules, so a weaker one may go sooner, and the last ones later. A method that has no value for it is given r²SCAN+rVV10's in the fates. Those and the uptakes are a freshly dosed layer's, before any co-reactant. A star marks what is bound to the surface, and ·H a molecule or ligand that has taken up a hydrogen.", "rates": {"about": "Rates are by transition-state theory, from each named method's energies on r²SCAN+rVV10's structures, with a value for each temperature. The spread is the range of the methods' logarithms. rev-vdW-DF2 and optB88-vdW are close kin, so their agreement shows little. Gases are ideal, with their translation, rigid rotation, symmetry number and spin. Calculated vibrations are r²SCAN+rVV10's harmonic ones, of the whole molecule and of the surface's light atoms that it engages. A small imaginary one counts as real, and any under 50 cm⁻¹ is raised to that. Estimated vibrations come from a rule of ours, which turns a gas's rigid motions into soft vibrations and is fitted to calculated ones, so their prefactors are only typical ones. On 919 calculated states, most of them outside that fit, it misses the free energy's thermal part by 12% on average (about 13-fold in a rate at 280 °C), and by far more with bulky ligands, so it's shifted to match a like calculated state where there is one. For a bulky precursor that is bonded or reacting on an insulator's layer, that shift instead comes from fits of ours to how tightly its structure is held, made on about 4,000 calculated states. With each face left out in turn, they miss those states' thermal part by 5% on average (about threefold in a rate at 250 °C). They're less sure in the most crowded states, and at a top that is no saddle. On a conductor's layer the same fits are used, and are less sure, since they were made on insulators. They're corrected there by half of their mean miss on the clean face, for that precursor or else for others. Every site is taken to cover 0.2 nm², to match the calculated one, to ignore its neighbours and to trap each molecule that strikes it while it's empty. Desorption follows from that by detailed balance. “At once” marks a constant over kT/h, about 10¹³ s⁻¹, where this theory fails and no spread is given. A reaction's rate is how fast an unreacted site is converted for good, if that were its only reaction. A product can fall back until its by-product leaves, or until a further step uses it up, which is assumed to take a second. Only the time that a site spends unreacted is counted, so a rate can exceed that step's. A layer's group that leaves as a molecule counts as lost only once it's in the gas. An H atom that splits off an arriving molecule on a metal is assumed not to return. The rate includes the wait for a molecule, so it can't exceed the collisions, and methods that all reach that limit may still differ on the barrier. Tunnelling, other conformers and a weakly bound molecule's free gliding are left out, so the spread isn't the whole error. These are single steps on an ideal face, and not rates of growth.", "celsius": [150, 250, 350], "pressures_Pa": {"precursor": 10, "inhibitor": 100, "co-reactant": 100}}, "surfaces": {"TiN(100)": {"is": "bare TiN(100)", "work_function_eV": {"r²SCAN+rVV10": 2.79}}, "SiO₂": {"is": "amorphous SiO₂ with 4.1 OH per nm²", "note": "This is one patch of 1.5 nm² of one glass, whose sites differ from each other and from other patches'. It has strained small rings, and hollows about 5 Å deep.", "its_form_here": "These are the values of another form of the surface, 0.02 eV below the prepared one in r²SCAN+rVV10, to which it relaxed once a molecule was taken off.", "slab's_band_edges_from_the_vacuum_eV": {"r²SCAN+rVV10": {"highest_filled": -7.92, "lowest_empty": -1.73}, "HSE06-D3(BJ)": {"highest_filled": -8.86, "lowest_empty": -1.55}}}}, "precursor_on_the_clean_surfaces": {"TiN(100)": {"cell": "1.16 nm², 104 atoms before the gas, 3×3 k-points and 540 eV", "whole_molecule": {"shortest_distances_Å": {"its C to the face's Ti": 2.13, "its O to the face's Ti": 2.13}, "its_most_stretched_bond": "C–O, by 8%", "bader_charge_of_the_bound_molecule_e": -1.15, "binding_energy_eV": {"r²SCAN+rVV10": -1.53, "rev-vdW-DF2": -1.04, "optB88-vdW": -1.26, "spread": "0.49 eV (32%)"}, "vibrations": "calculated", "desorption": {"log10_prefactor_per_second_at_250_C": 19.3, "log10_rate_constant_per_second": {"r²SCAN+rVV10": [1.7, 5.1, 7.4], "rev-vdW-DF2": [7.6, 9.9, 11.4], "optB88-vdW": [5.0, 7.8, 9.6], "spread": [5.9, 4.8, 4.0]}}}, "fastest_reaction_by_r²SCAN+rVV10_at_250_C": {"equation": "Ru(tmm)(CO)₃ → Ru(tmm)(CO)₂* + CO*", "doubts": ["Some of these results are doubtful; see the notes after them."], "sort": "scission of its Ru–CO bond", "lengths_at_its_top_Å": {"Ru–C, parting": 2.74}, "bader_charge_of_the_gas's_atoms_at_its_end_e": -1.15, "barrier_eV": {"r²SCAN+rVV10": 0.76, "rev-vdW-DF2": 0.74, "optB88-vdW": 0.69, "spread": "0.07 eV (9%)"}, "top_eV": {"r²SCAN+rVV10": -0.77, "rev-vdW-DF2": -0.3, "optB88-vdW": -0.57, "spread": "0.47 eV (61%)"}, "reaction_energy_eV": {"r²SCAN+rVV10": -1.75, "rev-vdW-DF2": -1.32, "optB88-vdW": -1.57, "spread": "0.43 eV (25%)"}, "vibrations": "calculated", "log10_prefactor_per_second_at_250_C": 13.1, "notes_on_the_results": {"doubts": ["By r²SCAN+rVV10 at 250 °C its product mostly falls back, so its rate rests on the assumed further step, and would be higher if that is quicker, as when its parts move apart on the metal or one of them desorbs.", "Its reaction energy is that of a lower form of the product, to which no way was calculated."]}}, "other_reactions": [{"equation": "Ru(tmm)(CO)₃ → RuC₇H₆O₃*, with new covalent bonds", "r²SCAN+rVV10": {"reaction_energy_eV": -1.32}, "notes_on_the_results": {"doubts": ["At 250 °C its product mostly falls back."]}}, {"equation": "Ru(tmm)(CO)₃ → C₇H₅O₃Ru* + H*, by C–H scission, with the H going to the face's N", "r²SCAN+rVV10": {"top_eV": 0.39, "reaction_energy_eV": 0.11}, "notes_on_the_results": {"doubts": ["At 250 °C its product mostly falls back."]}}]}, "SiO₂": {"cell": "1.45 nm², 101 atoms before the gas, 1×1 k-points and 540 eV", "whole_molecule": {"shortest_distances_Å": {"its O to the face's H": 2.04}, "bader_charge_of_the_bound_molecule_e": 0.04, "binding_energy_eV": {"r²SCAN+rVV10": -0.86, "rev-vdW-DF2": -0.73, "optB88-vdW": -1.06, "HSE06-D3(BJ)": -0.93, "ωB97M-V": -0.89, "spread": "0.33 eV (38%)"}, "vibrations": "calculated", "desorption": {"log10_prefactor_per_second_at_250_C": 17.6, "log10_rate_constant_per_second": {"r²SCAN+rVV10": [8.8, 10.5, 11.6], "rev-vdW-DF2": [10.3, 11.7, 12.7], "optB88-vdW": [6.3, 8.5, 9.9], "HSE06-D3(BJ)": [7.9, 9.8, 11.0], "ωB97M-V": [8.4, 10.2, 11.4], "spread": [4.0, 3.2, 2.8]}}}, "fastest_reaction_by_r²SCAN+rVV10_at_250_C": {"equation": "O–H* + Ru(tmm)(CO)₃ → O–Ru(CO)₃(tmm·H)*", "doubts": ["Some of these results are doubtful; see the notes after them."], "sort": "addition of the face's O–H to its tmm ligand and its Ru", "lengths_at_its_top_Å": {"O–H, parting": 1.51, "H–C, forming": 1.3, "Ru–O, forming": 3.41}, "bader_charge_of_the_gas's_atoms_at_its_end_e": 0.73, "barrier_eV": {"r²SCAN+rVV10": 1.03, "rev-vdW-DF2": 0.96, "optB88-vdW": 0.96, "HSE06-D3(BJ)": 1.05, "ωB97M-V": 1.02, "spread": "0.09 eV (9%)"}, "top_eV": {"r²SCAN+rVV10": 0.17, "rev-vdW-DF2": 0.24, "optB88-vdW": -0.1, "HSE06-D3(BJ)": 0.12, "ωB97M-V": 0.13, "spread": "0.34 eV (200%)"}, "reaction_energy_eV": {"r²SCAN+rVV10": -1.23, "rev-vdW-DF2": -1.05, "optB88-vdW": -1.39, "HSE06-D3(BJ)": -1.19, "ωB97M-V": -1.33, "spread": "0.34 eV (28%)"}, "vibrations": "calculated", "log10_prefactor_per_second_at_250_C": 12.0, "notes_on_the_results": {"doubts": ["By r²SCAN+rVV10 at 250 °C its product mostly falls back, so its rate rests on the assumed further step, and would be higher if that is quicker.", "Its reaction energy is that of a lower form of the product, to which no way was calculated."]}}, "other_reactions": [{"equation": "Ru(tmm)(CO)₃ → Ru(tmm)(CO)₂* + CO", "doubts": ["Some of these results are doubtful; see the notes after them."], "r²SCAN+rVV10": {"reaction_energy_with_the_by_product_in_the_gas_eV": 0.93}, "notes_on_the_results": {"doubts": ["Its saddle is very loose, or another motion's."]}}]}}, "inhibitor_on_the_clean_surfaces": {"TiN(100)": {"cell": "1.16 nm², 104 atoms before the gas, 3×3 k-points and 510 eV", "whole_molecule": {"shortest_distances_Å": {"its C to the face's Ti": 2.27, "its S to the face's Ti": 2.57}, "its_most_stretched_bond": "C–S, by 8%", "bader_charge_of_the_bound_molecule_e": -1.03, "binding_energy_eV": {"r²SCAN+rVV10": -1.3, "rev-vdW-DF2": -0.91, "optB88-vdW": -1.06, "spread": "0.39 eV (30%)"}, "vibrations": "calculated", "desorption": {"log10_prefactor_per_second_at_250_C": 18.2, "log10_rate_constant_per_second": {"r²SCAN+rVV10": [3.3, 6.2, 8.1], "rev-vdW-DF2": [7.9, 9.9, 11.2], "optB88-vdW": [6.0, 8.4, 9.9], "spread": [4.6, 3.7, 3.1]}}}, "fastest_reaction_by_r²SCAN+rVV10_at_250_C": {"equation": "thiophene → C₄H₃S* + H*, by C–H scission, on the face's metal atoms", "doubts": ["Some of these results are doubtful; see the notes after them."], "sort": "scission of one of its C–H bonds on the face's metal atoms", "lengths_at_its_top_Å": {"C–H, parting": 1.69}, "bader_charge_of_the_gas's_atoms_at_its_end_e": -1.15, "barrier_eV": {"r²SCAN+rVV10": 1.83, "rev-vdW-DF2": 1.71, "optB88-vdW": 1.72, "spread": "0.12 eV (7%)"}, "top_eV": {"r²SCAN+rVV10": 0.54, "rev-vdW-DF2": 0.8, "optB88-vdW": 0.66, "spread": "0.26 eV (48%)"}, "reaction_energy_eV": {"r²SCAN+rVV10": -0.33, "rev-vdW-DF2": 0.04, "optB88-vdW": -0.17, "spread": "0.37 eV (112%)"}, "vibrations": "calculated", "log10_prefactor_per_second_at_250_C": 14.7, "notes_on_the_results": {"doubts": ["By r²SCAN+rVV10 at 250 °C its H could return within a second, so its rate holds only if that H is carried off."]}}, "log10_rate_of_the_fastest_reaction_per_site_per_second": {"r²SCAN+rVV10": [-3.8, -2.6, -1.9], "rev-vdW-DF2": [-6.4, -5.1, -4.0], "optB88-vdW": [-3.7, -3.7, -2.8], "spread": [2.7, 2.5, 2.1]}, "other_reactions": [{"equation": "thiophene → C₄H₄S*, with its ring open", "r²SCAN+rVV10": {"reaction_energy_eV": -0.92}, "notes_on_the_results": {"doubts": ["At 250 °C its product mostly falls back."]}}, {"equation": "thiophene → C₄H₃S* + H*, by C–H scission, with the H going to the face's N", "r²SCAN+rVV10": {"top_eV": 0.39, "reaction_energy_eV": 0.07}, "notes_on_the_results": {"doubts": ["At 250 °C its product mostly falls back."]}}]}}, "inhibitor_layers": {"TiN(100)": {"form": "a layer of C₄H₃S from thiophene, held by C–Ti and S–Ti bonds (thiophene → C₄H₃S* + ½ H₂)", "doubts": ["Some of these results are doubtful; see the notes after them."], "molecules_in_the_cell": 7, "molecules_per_nm2": 3.9, "height_Å": 5.1, "bonds_to_the_face": {"S–Ti": {"for_each_molecule": 0.9, "mean_Å": 2.83}, "C–Ti": {"for_each_molecule": 1.0, "mean_Å": 2.15}}, "share_of_the_face_hidden_from_above": 0.89, "widest_opening_from_above_Å": 2.0, "widest_opening_with_one_missing_Å": 3.9, "energy_of_adding_the_first_eV": {"r²SCAN+rVV10": -0.48, "rev-vdW-DF2": -0.26, "optB88-vdW": -0.39, "spread": "0.22 eV (46%)"}, "loss_by_H₂": {"equation": "C₄H₃S* + H₂ → thiophene + H*", "top_eV": {"r²SCAN+rVV10": 0.41, "rev-vdW-DF2": 0.43, "optB88-vdW": 0.5, "spread": "0.09 eV (22%)"}, "reaction_energy_with_the_by_product_in_the_gas_eV": {"r²SCAN+rVV10": 0.75, "rev-vdW-DF2": 0.7, "optB88-vdW": 0.85, "spread": "0.15 eV (20%)"}, "vibrations": "calculated", "log10_rate_per_molecule_per_second": {"r²SCAN+rVV10": [-2.0, -1.0, -0.3], "rev-vdW-DF2": [-2.2, -1.2, -0.5], "optB88-vdW": [-3.1, -1.8, -1.0], "spread": [1.1, 0.8, 0.7]}}, "notes_on_the_results": {"doubts": ["By r²SCAN+rVV10 this form wouldn't be taken up in 100 s at 100 Pa and then stay for a second, between 100 and 300 °C, so the layer may not form.", "The program warned of the cell with 6 molecules (density in vacuum).", "The program warned of the cell with 7 molecules (density in vacuum).", "The program warned of the cell with 8 molecules (density in vacuum).", "The program warned of the layer with a hole (density in vacuum)."]}}, "SiO₂": {"no_layer": "No layer was built, since by r²SCAN+rVV10 the whole molecule leaves within a second even at 100 °C, and no reaction that was found would leave a lasting product within an hour at 1 kPa and up to 400 °C."}}, "precursor_on_a_full_layer": {"TiN(100)": {"note": "These take the layer as given, though r²SCAN+rVV10 doesn't show it to stay at 150 or 250 °C.", "cell": "1.78 nm², with 216 atoms in the slab and its layer, 2×2 k-points and a cutoff of 540 eV", "not_searched": ["The clean face's reaction Ru(tmm)(CO)₃ → C₇H₅O₃Ru* + H*, by C–H scission, with the H going to the face's N wasn't searched here.", "The clean face's reaction Ru(tmm)(CO)₃ → RuC₇H₆O₃*, with new covalent bonds wasn't searched here."], "whole_molecule": {"shortest_distances_Å": {"its O to the face's Ti": 2.41}, "height_of_its_Ru_above_the_undisturbed_layer's_highest_heavy_atom_Å": 0.7, "bader_charge_of_the_bound_molecule_e": -0.06, "binding_energy_eV": {"r²SCAN+rVV10": -0.81, "rev-vdW-DF2": -0.58, "optB88-vdW": -0.86, "spread": "0.28 eV (35%)"}, "vibrations": "estimated", "desorption": {"log10_prefactor_per_second_at_250_C": 17.6, "log10_rate_constant_per_second": {"r²SCAN+rVV10": [8.9, 10.5, 11.7], "rev-vdW-DF2": [11.6, 12.7, "at once"], "optB88-vdW": [8.2, 10.1, 11.3], "spread": [3.4, 2.6, null]}}}, "fastest_reaction_by_r²SCAN+rVV10_at_250_C": {"equation": "[C₄H₃S]* + Ru(tmm)(CO)₃ → [C₄H₃S]Ru(tmm)(CO)₂* + CO, where the inhibitor's group is in square brackets", "sort": "an attack at a lone pair of the inhibitor's S", "lengths_at_its_top_Å": {"Ru–C, parting": 2.91, "Ru–S, forming": 3.17}, "barrier_eV": {"r²SCAN+rVV10": 1.88, "rev-vdW-DF2": 1.8, "optB88-vdW": 1.74, "spread": "0.14 eV (7%)"}, "top_eV": {"r²SCAN+rVV10": 1.07, "rev-vdW-DF2": 1.22, "optB88-vdW": 0.88, "spread": "0.34 eV (32%)"}, "reaction_energy_with_the_by_product_in_the_gas_eV": {"r²SCAN+rVV10": 0.72, "rev-vdW-DF2": 0.81, "optB88-vdW": 0.59, "spread": "0.22 eV (31%)"}, "desorption_barrier_of_the_by_product_eV": "The products lie under 0.1 eV higher apart than where the path ended, which may be a strained state.", "vibrations": "estimated", "log10_prefactor_per_second_at_250_C": 12.6}, "log10_rate_of_the_fastest_reaction_per_site_per_second": {"r²SCAN+rVV10": [-14.2, -11.7, -10.0], "rev-vdW-DF2": [-16.0, -13.2, -11.2], "optB88-vdW": [-11.9, -9.9, -8.4], "spread": [4.1, 3.3, 2.8]}}}, "precursor_on_a_layer_with_one_molecule_missing": {"TiN(100)": {"note": "These take the layer as given, though r²SCAN+rVV10 doesn't show it to stay at 150 or 250 °C.", "cell": "1.78 nm², with 208 atoms in the slab and its layer, 2×2 k-points and a cutoff of 540 eV", "not_searched": ["The clean face's reaction Ru(tmm)(CO)₃ → C₇H₅O₃Ru* + H*, by C–H scission, with the H going to the face's N wasn't searched here.", "The clean face's reaction Ru(tmm)(CO)₃ → RuC₇H₆O₃*, with new covalent bonds wasn't searched here."], "whole_molecule": {"shortest_distances_Å": {"its O to the face's Ti": 2.29}, "height_of_its_Ru_above_the_undisturbed_layer's_highest_heavy_atom_Å": -0.5, "bader_charge_of_the_bound_molecule_e": -0.09, "binding_energy_eV": {"r²SCAN+rVV10": -1.24, "rev-vdW-DF2": -0.95, "optB88-vdW": -1.31, "spread": "0.36 eV (29%)"}, "vibrations": "estimated", "desorption": {"log10_prefactor_per_second_at_250_C": 18.0, "log10_rate_constant_per_second": {"r²SCAN+rVV10": [4.1, 6.8], "rev-vdW-DF2": [7.6, 9.6, 10.9], "optB88-vdW": [3.3, 6.1, 8.0]}}}, "fastest_reaction_by_r²SCAN+rVV10_at_250_C": {"equation": "[C₄H₃S]* + Ru(tmm)(CO)₃ → [C₄H₃S]Ru(tmm)(CO)₂* + CO, where the inhibitor's group is in square brackets", "doubts": ["Some of these results are doubtful; see the notes after them."], "sort": "an attack at a lone pair of the inhibitor's S", "lengths_at_its_top_Å": {"Ru–C, parting": 2.81, "Ru–S, forming": 3.07}, "barrier_eV": {"r²SCAN+rVV10": 2.13, "rev-vdW-DF2": 2.01, "optB88-vdW": 2.01, "spread": "0.12 eV (6%)"}, "top_eV": {"r²SCAN+rVV10": 0.89, "rev-vdW-DF2": 1.05, "optB88-vdW": 0.7, "spread": "0.35 eV (39%)"}, "reaction_energy_with_the_by_product_in_the_gas_eV": {"r²SCAN+rVV10": 0.49, "rev-vdW-DF2": 0.65, "optB88-vdW": 0.36, "spread": "0.29 eV (59%)"}, "desorption_barrier_of_the_by_product_eV": {"r²SCAN+rVV10": 0.45, "rev-vdW-DF2": 0.34, "optB88-vdW": 0.45, "spread": "0.11 eV (24%)"}, "vibrations": "estimated", "log10_prefactor_per_second_at_250_C": 12.9, "notes_on_the_results": {"doubts": ["Its saddle wasn't followed down to the reactants and the products.", "Other bonds changed too, or an inhibitor was pushed up, and the energies include that."]}}, "log10_rate_of_the_fastest_reaction_per_site_per_second": {"rev-vdW-DF2": [-14.1, -11.7], "optB88-vdW": [-10.9, -8.3, -7.1]}, "other_reactions": [{"equation": "Ru(tmm)(CO)₃ → Ru(tmm)(CO)₂* + CO*", "r²SCAN+rVV10": {"reaction_energy_eV": -0.08}, "notes_on_the_results": {"doubts": ["It rises to its products, with no saddle.", "At 250 °C its product mostly falls back."]}}]}}, "comparison": {"about": "These are calculated steps on ideal slabs, and no forecast of whether or where a film grows, even where the methods agree. A rule that we built on such steps called 22 of 50 published cases of selective deposition rightly (44%), where always saying “no selectivity” gets 25. What follows comes from the same states as the rates above. The precursor's uptake is how often an empty site gains it for at least a second. Where the bound molecule stays that long, every collision is assumed to count, less any that a calculated saddle before that state turns back. Otherwise it's the collisions times the chance of its likeliest reaction that leaves its central atom there. It has a range where a product can fall back or carry that atom off, or where the whole molecule, if it ignored its neighbours, would fill most sites but leaves within a second, as the further step that uses that state up takes a second or no time. Where r²SCAN+rVV10 has a by-product leave within that second, its calculated exit is the further step, and gives no range. By our own criterion the inhibitor stays where a lone molecule takes the layer's form within 100 s at 100 Pa, and then can't return to the gas within a second. A form that loses an H to a metal, or an acidic one to a bare metallic nitride's N or a metal's adsorbed O (whose hop to the metal is assumed), stays instead unless it's over 0.2 eV uphill in free energy, with that H adsorbed or gone as H₂ at 0.1 Pa, and always where we lack the H's energy. The layer is then taken to be complete, unless heat removes one of its molecules, or takes one over the top of a scission on a metal (other than a β hydrogen's), within a second, which may only thin it, and the precursor then has no rate. Nor has it where a form that wouldn't last crosses such a top, or loses one of two fragments other than H, sooner than it returns to the gas. Otherwise, where no form stays the surface is taken to be clean, though a few molecules may still break there, and where only another form does, whose layer wasn't calculated, the precursor has no rate. A layer is full by our own cut-off on what a further molecule gains, and a missing molecule's site is as it was before the inhibitor came. Further bonds, cross-links and reactions of a molecule's leftover ligands are left out, and only a few sorts of loss were searched. A form that has given off a by-product is assumed not to return, though on a hydroxylated oxide it might, by taking a neighbouring OH's proton.", "the_inhibitor's_fate": {"TiN(100)": {"note": "These leave out its decomposition, which has no calculated rate.", "r²SCAN+rVV10": ["reacts too slowly to stay", "reacts too slowly to stay", "stays only if its by-product can't return"], "rev-vdW-DF2": ["reacts too slowly to stay", "reacts too slowly to stay", "doesn't stay"], "optB88-vdW": ["reacts too slowly to stay", "reacts too slowly to stay", "reacts too slowly to stay"]}, "SiO₂": {"r²SCAN+rVV10": ["doesn't stay", "doesn't stay", "doesn't stay"], "rev-vdW-DF2": ["doesn't stay", "doesn't stay", "doesn't stay"], "optB88-vdW": ["doesn't stay", "doesn't stay", "doesn't stay"], "HSE06-D3(BJ)": ["doesn't stay", "doesn't stay", "doesn't stay"], "ωB97M-V": ["doesn't stay", "doesn't stay", "doesn't stay"]}}, "log10_of_the_precursor's_uptake_on_TiN(100)_over_that_on_SiO₂": {"without the inhibitor": {"r²SCAN+rVV10": [7.6, "6.8 to 8.0", "3.2 to 9.5"], "rev-vdW-DF2": ["5.3 to 7.1", "2.6 to 7.3", "0.3 to 8.0"], "optB88-vdW": [4.2, "1.8 to 5.7", "-0.4 to 6.8"], "spread": [3.4, 5.0, 3.6]}}, "at_250_C": {"the inhibitor": "By r²SCAN+rVV10, on TiN(100) the inhibitor reacts too slowly to stay, and on SiO₂ it doesn't stay. On TiN(100) the inhibitor would react in about 10^2.6 s, so a longer dose or a slightly lower barrier would leave some of it.", "without the inhibitor": "By r²SCAN+rVV10, on TiN(100) the precursor is taken up by reacting (Ru(tmm)(CO)₃ → Ru(tmm)(CO)₂* + CO*), at about 10^3 s⁻¹, or at about 10^4 s⁻¹ if the product of another path (Ru(tmm)(CO)₃ → RuC₇H₆O₃*, with new covalent bonds), which can fall back, is used up at once. On SiO₂ the precursor is taken up by reacting (O–H* + Ru(tmm)(CO)₃ → O–Ru(CO)₃(tmm·H)*), at about 10^-4 s⁻¹. Its calculated uptake is at least tenfold faster on TiN(100) by all 3 methods."}}, "run_times": {"about": "Measured hours of all the calculations that this pair draws on, most of which other records share. A card is a GPU.", "programs": ["dft", "dft", "PET-MAD-S 1.6.0", "dft-python", "simple-dftd3 1.7"], "r²SCAN+rVV10": {"core_hours": 1515.58}, "rev-vdW-DF2": {"core_hours": 210.96}, "optB88-vdW": {"core_hours": 216.02}, "HSE06-D3(BJ)": {"core_hours": 1.41, "card_hours": 0.06}, "ωB97M-V": {"core_hours": 5.04, "card_hours": 0.13}, "searches, and other runs": {"core_hours": 486.35, "card_hours": 0.21}}}